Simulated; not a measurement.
{"material": "amorphous Hf₀.₆Sc₀.₄O₁.₈ on 4H-SiC", "family": "amorphous insulators on GaN and silicon carbide", "design": {"channel": "4H-SiC", "host": "Hf", "guest": "Sc", "share": 0.4, "nitrogen": 0}, "what": "one cell of amorphous Hf₀.₆Sc₀.₄O₁.₈", "formula": "Hf21Sc14O63", "method": "Quenched from the melt with the learned potential PET-MAD, which also gave the vibrations, and relaxed with its cell in r²SCAN (our DFT code). The gap with vibrations is from one snapshot, so its difference from the gap at rest is noisy. A gap is at Γ. It passes over one filled level for every 20 anions, and up to as many empty ones that are spread over fewer than ten atoms. The optical permittivity is from r²SCAN in VASP.", "check_against_measurements": {"summary": "Barriers for holes were compared with 18 photoemission values from three groups, mostly of simple oxides on GaN. A change of insulator within one group's values was 0.63 eV off, against 1.03 eV for predicting no change, but among the metal oxides alone it was hardly better than predicting no change. Barriers for electrons failed the same check (1.6 eV off, no better than no change), and oxynitrides, the interface's own dipole and the other properties are unchecked.", "properties": {"barrier for holes": {"bar": "missed, with an error in a change of 0.63 eV, where 0.5 was allowed and predicting no change gives 1.03", "least_change_taken_as_resolved": "0.65 eV"}}, "failed": {"barrier for electrons": "an error in a change of 1.63 eV, against a bar of 0.50 and 1.60 for predicting no change"}}, "known_limit": "Against 12 measured cases on GaN and SiC, ten of this method's conduction edges were within about 0.8 eV, as often high as low. MgO's was about 3 eV too low, and that of an oxide of Al and Ti 1.5 eV too high. So a change in the barrier for electrons between insulators was no better than predicting none.", "caveats": ["By our own rule, a cell is partly crystallised if its cations' strongest Bragg peak is over half a perfect crystal's. Glassy ones have 0.15 to 0.4 of it, and some lie between.", "The hybrid's gaps of these glasses can miss those of real films by about 2 eV either way. Silica's is 9.9 eV against a measured 8.9 (Afanas'ev and Stesmans, 2000), and MgO's barriers on GaN are 2.3 eV for holes and 0.1 for electrons, against a measured 1.2 and 2.8 (Supardan and colleagues, 2019)."], "quench_ps": 13.8, "partly_crystallised": false, "density_g_cm3": 7.111, "optical_permittivity_zz": 4.174, "gap_ev": {"r2scan": 4.334, "hse06": 5.53, "dielectric_dependent_pbe0": 6.191, "dielectric_dependent_pbe0_with_vibrations": 5.945}, "cations": {"Hf": {"anions_around": 6.19, "median_bond_angstrom": 2.098}, "Sc": {"anions_around": 6.071, "median_bond_angstrom": 2.127}}, "largest_force_left_ev_angstrom": 0.046, "structure_from_learned_potential": {"lattice_angstrom": [[10.865, 0.0, 0.0], [0.0, 10.865, 0.0], [0.0, 0.0, 10.865]], "sites_fractional": [["O", 0.2092, 0.51, 0.0828], ["Hf", 0.0706, 0.838, 0.2421], ["Hf", 0.7745, 0.013, 0.7167], ["Hf", 0.8813, 0.6123, 0.3423], ["O", 0.8635, 0.3041, 0.5359], ["O", 0.9136, 0.1252, 0.7723], ["O", 0.9578, 0.6864, 0.1746], ["Hf", 0.1815, 0.6014, 0.6995], ["Hf", 0.1668, 0.4372, 0.4523], ["Sc", 0.8091, 0.7808, 0.0623], ["O", 0.0316, 0.6959, 0.6621], ["O", 0.2585, 0.6041, 0.5261], ["Hf", 0.4915, 0.4649, 0.4254], ["Sc", 0.5981, 0.5693, 0.1112], ["O", 0.6519, 0.7035, 0.9827], ["O", 0.6536, 0.1593, 0.0151], ["O", 0.958, 0.7689, 0.3877], ["O", 0.1772, 0.0285, 0.9387], ["Hf", 0.5926, 0.7846, 0.2926], ["O", 0.2419, 0.0469, 0.2683], ["Sc", 0.4273, 0.8708, 0.7401], ["Hf", 0.8628, 0.9267, 0.4423], ["O", 0.5638, 0.4376, 0.2588], ["O", 0.5719, 0.1178, 0.423], ["O", 0.0384, 0.8696, 0.8277], ["Sc", 0.9709, 0.0115, 0.9268], ["O", 0.6518, 0.4082, 0.7859], ["O", 0.3741, 0.1589, 0.9437], ["O", 0.4731, 0.7759, 0.5977], ["Hf", 0.7988, 0.4945, 0.8852], ["O", 0.9275, 0.9285, 0.1107], ["O", 0.8955, 0.6615, 0.9319], ["Sc", 0.6153, 0.3029, 0.1328], ["O", 0.7729, 0.5657, 0.4837], ["O", 0.4297, 0.9778, 0.1243], ["O", 0.483, 0.7145, 0.1551], ["Hf", 0.5402, 0.1404, 0.8714], ["O", 0.434, 0.2602, 0.7566], ["O", 0.107, 0.2601, 0.4711], ["O", 0.6711, 0.8942, 0.1457], ["O", 0.2139, 0.7547, 0.3113], ["Sc", 0.1973, 0.8351, 0.9101], ["O", 0.7512, 0.2443, 0.2361], ["O", 0.1153, 0.4348, 0.6358], ["O", 0.6287, 0.1292, 0.7027], ["Hf", 0.0548, 0.2919, 0.9974], ["O", 0.5661, 0.5321, 0.5968], ["O", 0.3832, 0.7771, 0.922], ["Hf", 0.7416, 0.199, 0.4167], ["O", 0.698, 0.838, 0.6929], ["O", 0.6258, 0.3277, 0.5057], ["Sc", 0.2816, 0.0925, 0.0843], ["O", 0.4393, 0.2206, 0.1919], ["O", 0.7291, 0.6574, 0.2267], ["O", 0.1938, 0.2613, 0.1089], ["O", 0.4499, 0.4654, 0.0391], ["O", 0.3887, 0.0458, 0.6934], ["O", 0.1443, 0.7848, 0.0761], ["Hf", 0.0072, 0.2625, 0.6622], ["O", 0.5432, 0.9571, 0.8722], ["O", 0.9124, 0.898, 0.6238], ["O", 0.0264, 0.9884, 0.3673], ["O", 0.3173, 0.438, 0.338], ["O", 0.1198, 0.2691, 0.8283], ["Hf", 0.5248, 0.8492, 0.0241], ["Sc", 0.4737, 0.4352, 0.7258], ["Hf", 0.7507, 0.4325, 0.6197], ["Sc", 0.792, 0.0732, 0.1379], ["O", 0.9368, 0.1644, 0.039], ["Hf", 0.1691, 0.0832, 0.4474], ["Sc", 0.2598, 0.1443, 0.7946], ["O", 0.8144, 0.9202, 0.8863], ["Hf", 0.6451, 0.7036, 0.5816], ["O", 0.3463, 0.136, 0.4577], ["Hf", 0.0588, 0.6081, 0.0387], ["O", 0.1261, 0.095, 0.6421], ["Hf", 0.4764, 0.1872, 0.5805], ["O", 0.7848, 0.0342, 0.3155], ["O", 0.5034, 0.6529, 0.3998], ["Hf", 0.4316, 0.0653, 0.3024], ["O", 0.9622, 0.4477, 0.0011], ["O", 0.8035, 0.0744, 0.5405], ["O", 0.3444, 0.5395, 0.7916], ["O", 0.8893, 0.3911, 0.757], ["O", 0.4553, 0.8886, 0.3632], ["O", 0.3964, 0.3608, 0.5546], ["Sc", 0.8799, 0.7604, 0.7645], ["O", 0.1573, 0.6411, 0.8865], ["O", 0.0243, 0.5006, 0.3613], ["O", 0.713, 0.8072, 0.4367], ["Sc", 0.3331, 0.3814, 0.1625], ["Sc", 0.0997, 0.8811, 0.6487], ["Hf", 0.3303, 0.7661, 0.449], ["O", 0.2521, 0.7993, 0.7252], ["O", 0.2238, 0.907, 0.5079], ["O", 0.7076, 0.4389, 0.035], ["O", 0.7692, 0.6078, 0.7203], ["Sc", 0.3368, 0.5926, 0.9658]]}, "structure_after_r2scan": {"lattice_angstrom": [[10.632, -0.368, -0.109], [-0.368, 10.816, 0.142], [-0.109, 0.142, 10.952]], "sites_fractional": [["O", 0.2021, 0.4945, 0.0792], ["Hf", 0.0923, 0.8599, 0.2425], ["Hf", 0.7612, 0.0052, 0.7209], ["Hf", 0.8819, 0.6225, 0.3471], ["O", 0.8562, 0.3127, 0.5402], ["O", 0.9076, 0.1206, 0.7786], ["O", 0.9573, 0.6852, 0.1782], ["Hf", 0.1757, 0.6032, 0.7062], ["Hf", 0.1597, 0.4407, 0.4574], ["Sc", 0.8189, 0.7828, 0.0672], ["O", 0.0201, 0.6884, 0.6721], ["O", 0.248, 0.6038, 0.5316], ["Hf", 0.4852, 0.4615, 0.4229], ["Sc", 0.5965, 0.5741, 0.1059], ["O", 0.6523, 0.715, 0.9831], ["O", 0.6723, 0.1715, 0.0212], ["O", 0.9624, 0.7842, 0.3876], ["O", 0.1901, 0.026, 0.9337], ["Hf", 0.5871, 0.7846, 0.2836], ["O", 0.2366, 0.0109, 0.25], ["Sc", 0.4467, 0.8731, 0.7327], ["Hf", 0.8616, 0.9319, 0.4438], ["O", 0.5433, 0.4355, 0.2514], ["O", 0.5668, 0.1072, 0.4292], ["O", 0.0407, 0.8708, 0.8267], ["Sc", 0.9801, 0.0138, 0.9266], ["O", 0.638, 0.3764, 0.7977], ["O", 0.4026, 0.1548, 0.9367], ["O", 0.4605, 0.7664, 0.592], ["Hf", 0.8031, 0.4825, 0.8903], ["O", 0.9427, 0.9347, 0.1125], ["O", 0.8966, 0.6565, 0.941], ["Sc", 0.6234, 0.3013, 0.1422], ["O", 0.7714, 0.5707, 0.4916], ["O", 0.4481, 0.9764, 0.1248], ["O", 0.4799, 0.7153, 0.1434], ["Hf", 0.5702, 0.178, 0.8616], ["O", 0.4251, 0.2527, 0.7444], ["O", 0.0946, 0.2597, 0.4812], ["O", 0.6866, 0.8988, 0.1439], ["O", 0.2089, 0.7407, 0.3085], ["Sc", 0.2037, 0.8354, 0.9066], ["O", 0.7612, 0.2558, 0.2488], ["O", 0.1076, 0.4325, 0.6414], ["O", 0.6327, 0.1398, 0.6871], ["Hf", 0.077, 0.304, 0.9962], ["O", 0.5622, 0.5234, 0.6015], ["O", 0.3952, 0.7914, 0.9109], ["Hf", 0.7404, 0.1977, 0.4242], ["O", 0.6659, 0.8323, 0.6994], ["O", 0.6165, 0.328, 0.4971], ["Sc", 0.3016, 0.0925, 0.0755], ["O", 0.4433, 0.2121, 0.19], ["O", 0.7237, 0.6612, 0.2318], ["O", 0.2126, 0.2504, 0.1059], ["O", 0.4452, 0.4694, 0.03], ["O", 0.383, 0.0362, 0.6751], ["O", 0.1509, 0.7888, 0.0751], ["Hf", 0.9992, 0.2618, 0.666], ["O", 0.5754, 0.9839, 0.8616], ["O", 0.895, 0.886, 0.6283], ["O", 0.0208, 0.01, 0.3622], ["O", 0.3066, 0.4378, 0.3386], ["O", 0.1285, 0.263, 0.8293], ["Hf", 0.5431, 0.8673, 0.0128], ["Sc", 0.4569, 0.4326, 0.7259], ["Hf", 0.7446, 0.4313, 0.6228], ["Sc", 0.8067, 0.0823, 0.1442], ["O", 0.9535, 0.1694, 0.0369], ["Hf", 0.1607, 0.0895, 0.4593], ["Sc", 0.2672, 0.1379, 0.7915], ["O", 0.8199, 0.908, 0.8885], ["Hf", 0.6329, 0.7016, 0.5748], ["O", 0.3392, 0.1453, 0.4346], ["Hf", 0.0581, 0.6095, 0.0494], ["O", 0.1235, 0.0858, 0.6434], ["Hf", 0.4694, 0.1858, 0.5727], ["O", 0.7773, 0.0397, 0.3203], ["O", 0.5069, 0.6479, 0.4017], ["Hf", 0.4287, 0.0546, 0.3005], ["O", 0.9628, 0.4426, 0.9978], ["O", 0.8141, 0.0756, 0.5468], ["O", 0.3402, 0.5416, 0.7953], ["O", 0.883, 0.3828, 0.7594], ["O", 0.4528, 0.8802, 0.3612], ["O", 0.3815, 0.3597, 0.553], ["Sc", 0.8734, 0.7556, 0.7761], ["O", 0.1569, 0.6416, 0.893], ["O", 0.0155, 0.5046, 0.3689], ["O", 0.707, 0.8101, 0.4352], ["Sc", 0.3428, 0.3825, 0.1675], ["Sc", 0.093, 0.8729, 0.6496], ["Hf", 0.3168, 0.7691, 0.4528], ["O", 0.2514, 0.7963, 0.719], ["O", 0.2071, 0.9041, 0.4978], ["O", 0.705, 0.4456, 0.0409], ["O", 0.761, 0.596, 0.7346], ["Sc", 0.338, 0.5991, 0.9674]]}, "run_times": ["r²SCAN and HSE06 on the channel's crystal in our DFT code (8 atoms): 8 s on 16 vCPUs (Intel Xeon).", "melt, quench and vibrations of the glass with PET-MAD, 6 runs (98 atoms): 1,134 to 1,281 s each on 4 vCPUs (Intel Xeon).", "r²SCAN relaxation of the glass in our DFT code, 6 runs (98 atoms): 154 to 332 s each on 16 vCPUs (AMD EPYC, Intel Xeon).", "levels of the glass in our DFT code, once with HSE06 and twice with dielectric-dependent PBE0, 6 runs (98 atoms): 350 to 711 s each on 16 vCPUs (AMD EPYC, Intel Xeon).", "melt and quench of the insulator on the channel with PET-MAD, 10 runs (278 atoms): 705 to 1,762 s each on 16 vCPUs (AMD EPYC, Intel Xeon).", "r²SCAN relaxation of the stack in our DFT code, 10 runs (374 atoms): 239 to 683 s each on 16 vCPUs (Intel Xeon)."]}